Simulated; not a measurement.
{"formula": "ZrMnGe2", "space_group": "P4/nmm", "property": "electric field gradients and quadrupole couplings", "method": {"name": "r²SCAN", "program": "dft", "known_error": "In our tests on 74 crystals, none a known magnet or with a U, 83 quadrupole couplings lay typically 10% from the measured ones, but small ones can be far off, and in four salts with nearly degenerate d orbitals Fe's Mössbauer splittings were mostly 1.6 to 3 times too large."}, "notes": ["The gradients are for atoms at rest. Vzz is the tensor's principal value of largest size. A coupling is the size of eQVzz/h, for the isotope's tabulated quadrupole moment Q (Stone, IAEA, INDC(NDS)-0833, 2021). A site's number counts its element's sites in the structure's order.", "The gradients are those of the magnetic state, whose order, uneven filling of the orbitals or slight distortion can give a site a gradient or an asymmetry that the structure's symmetry forbids. Where it makes a site's atoms differ, the largest is given. An NQR line leaves out the hyperfine field of that order, which would split it.", "The remaining notes are on the crystal's structure and ground state.", "r²SCAN can give a metal moments that are too large, or that the real one lacks, and can choose the wrong order."], "caution": "Some of these results are doubtful; see the notes after them.", "values": {"sites": {"Zr": {"Vzz_1e21_V_per_m2": -2.21, "asymmetry": 0.0, "isotope": "91Zr", "quadrupole_coupling_size_MHz": 9.41, "highest_NQR_line_MHz": 2.82}, "Mn": {"Vzz_1e21_V_per_m2": 2.1, "asymmetry": 0.0, "Vzz_axis": "along c", "isotope": "55Mn", "quadrupole_coupling_size_MHz": 16.7, "highest_NQR_line_MHz": 5.02}, "Ge1": {"Vzz_1e21_V_per_m2": -12.9, "asymmetry": 0.0, "isotope": "73Ge", "quadrupole_coupling_size_MHz": 60.9, "highest_NQR_line_MHz": 10.2}, "Ge2": {"Vzz_1e21_V_per_m2": 6.87, "asymmetry": 0.0, "isotope": "73Ge", "quadrupole_coupling_size_MHz": 32.6, "highest_NQR_line_MHz": 5.43}}}, "structure": {"origin_choice": 2, "cell": {"a": 3.827, "c": 9.411}, "sites": [["Zr", "2c", 0.25, 0.25, 0.2694], ["Mn", "2a", 0.75, 0.25, 0], ["Ge", "2b", 0.75, 0.25, 0.5], ["Ge", "2c", 0.25, 0.25, 0.8197]], "relaxed_in": "r²SCAN", "starting_structure": "a calculated one from the Alexandria database"}, "ground_state": {"method": "r²SCAN", "program": "dft", "energy_above_hull_meV_per_atom": 5, "magnetic_order": "antiferromagnetic"}, "notes_on_the_results": {"notes": ["By Löwdin's projections, Mn's d orbitals hold 5.60 electrons, and dxy + dx²−y² − (dxz + dyz)/2 − dz² is +0.03, with z along the axis of Vzz. These counts move charge from anions to cations, so they compare only between sites with like neighbours, and to about 0.03 electron. A positive imbalance makes Vzz more positive, but uneven p orbitals, which aren't counted, often outweigh it.", "At Zr, Ge1 and Ge2, a coarser mesh of k-points may change the gradient by up to a quarter, or by 0.04 × 10²¹ V/m² where it is small."]}, "run_times": {"this_property": ["r²SCAN single point with electric field gradients, 2 runs (8 atoms, spin-polarised): 59 s (1,352 k-points) and 1.8 min (2,700 k-points) on 16 vCPUs (Intel Xeon).", "r²SCAN single point (8 atoms, 784 k-points, spin-polarised): 2.7 min on 4 vCPUs (Intel Xeon).", "Together these used 55 vCPU-minutes."]}}